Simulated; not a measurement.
{"formula": "YOF", "space_group": "R-3m", "property": "point defect", "of": {"defect": "C on O's site"}, "method": {"name": "HSE06 supercell at one k-point, with the atoms relaxed from where r²SCAN left them after a search in PBEsol, and corrected for its size, with r²SCAN's changes of energy in a larger supercell of 132 atoms", "program": "VASP 6.6.1, with our DFT code for the band gap and the permittivities, and pydefect 0.10.1 for the correction", "known_error": "Only two deep acceptors' levels were checked, which were 0.06 and 0.13 eV deeper than measured; those tests had no larger supercell and no relaxation in the hybrid."}, "notes": ["Charges from +4 to −2 were calculated, in a supercell of 66 atoms whose images lie 10.0 Å apart. There, at one mean-value k-point, away from Γ, VASP relaxed 33 defect structures with PBEsol, and then, with r²SCAN, the best at each charge that the defect held. A relaxation stops, often at its first step in the second functional, once it is predicted to gain under 4 meV more in the first or 8 meV in the second, and that gain is counted. One that runs out of steps may have up to 50 meV left. The size correction (after Kumagai and Oba) uses a static permittivity of 11.7 to 12.5 by axis.", "The remaining notes are on the crystal's structure and ground state.", "The gap in r²SCAN is typically 20 to 30% too narrow, by our tests."], "caution": "Some of these results are doubtful; see the notes after them.", "values": {"host_band_gap_eV": 6.64, "stable_charges": [4, 2, 1, -1, -2], "further_charges_may_be_stable": true, "transition_levels": [{"charges": "+4/+2", "above_valence_band_eV": 2.86, "below_conduction_band_eV": 3.78}, {"charges": "+2/+1", "above_valence_band_eV": 3.32, "below_conduction_band_eV": 3.32}, {"charges": "+1/-1", "above_valence_band_eV": 3.66, "below_conduction_band_eV": 2.98}, {"charges": "-1/-2", "above_valence_band_eV": 4.28, "below_conduction_band_eV": 2.36}], "capture_of_a_carrier": {"charge_before": 2, "captures": "electron", "zero_phonon_line_eV": 3.32, "relaxation_energy_eV": 1.42, "mean_phonon_energy_meV": 67, "huang_rhys_factor": null, "classical_barrier_to_nonradiative_capture_eV": 0.64, "emission_peak_if_radiative_eV": 1.91, "emission_width_at_300_K_eV": 0.78}}, "structure": {"cell": {"a": 3.797, "c": 18.905}, "sites": [["Y", "6c", 0, 0, 0.2415], ["O", "6c", 0, 0, 0.1213], ["F", "6c", 0, 0, 0.3696]], "relaxed_in": "r²SCAN", "starting_structure": "a measured one from the Crystallography Open Database"}, "ground_state": {"method": "r²SCAN", "program": "our DFT code", "energy_above_hull_meV_per_atom": 0, "magnetic_order": "none"}, "notes_on_the_results": {"notes": ["VASP then relaxed the perfect cell and seven of the defect's structures in HSE06, on the same lattice. The perfect cell's atoms moved by up to 0.01 Å, which gained 0.02 eV, and the defect's structures were given the same moves beforehand. The valence-band top is the perfect cell's highest level, moved by r²SCAN's step from its k-point to the true top, and the gap of 6.6 eV is HSE06's by our DFT code.", "With r²SCAN, VASP also relaxed the states that are stable or nearly so in a larger supercell, of 132 atoms whose images lie 12.8 Å apart, and corrected them likewise. That changed their energies by −0.06 eV at +4, 0.00 eV at +3, −0.07 eV at +2, −0.02 eV at +1, 0.00 eV at 0, 0.00 eV at −1 and −0.02 eV at −2. HSE06 wasn't run in that cell, and its energies at those charges are given the same changes.", "As the Fermi level rises through the gap, the defect's charge goes from +4 to +2, then +1, then −1, then −2. (+4/+2) lies 2.86 eV above the valence-band top and 3.78 eV below the conduction-band bottom. It takes more than one electron at once (negative U), and there the charge +3 lies 0.13 eV higher. (+2/+1) lies 3.32 eV above the valence-band top and 3.32 eV below the conduction-band bottom. (+1/−1) lies 3.66 eV above the valence-band top and 2.98 eV below the conduction-band bottom. It takes more than one electron at once, but there the charge 0 lies 0.06 eV higher, so near that a negative U isn't shown. (−1/−2) lies 4.28 eV above the valence-band top and 2.36 eV below the conduction-band bottom.", "Counting from the valence-band top, the study from r²SCAN's energies, in the same gap, has (+4/+2) at 2.66 eV; (+2/+1) at 3.26 eV; (+1/0) at 3.43 eV; (0/−1) at 3.57 eV; (−1/−2) at 4.29 eV.", "At a charge of −2, it has 4 Y at 2.19 Å and 3 F at 2.86 to 2.90 Å, where O had 4 Y at 2.26 Å and 3 F at 2.72 Å. At a charge of −1, with one unpaired electron and 82% of the atoms' spin on one C and one Y, it has 4 Y at 2.22 to 2.30 Å and 3 F at 2.79 to 2.85 Å, where O had 4 Y at 2.26 Å and 3 F at 2.72 Å. At a charge of +1, with one unpaired electron and 66% of the atoms' spin on one C and one O, it has 1 O at 1.43 Å, 3 Y at 2.31 to 2.41 Å and 2 F at 2.82 to 2.89 Å, where O had 4 Y at 2.26 Å and 3 F at 2.72 Å, and lies 0.4 Å off the site, and one O atom has moved 1.0 Å towards the defect's site. At a charge of +2, with two unpaired electrons and 50% of the atoms' spin on one C, it has 1 O at 1.34 Å, 1 Y at 2.44 Å and 3 F at 2.76 to 2.89 Å, where O had 4 Y at 2.26 Å and 3 F at 2.72 Å, and lies 0.3 Å off the site, and one O atom has moved 1.1 Å towards the defect's site. At a charge of +4, it has 2 O at 1.31 Å, 1 Y at 2.43 Å and 1 F at 2.72 Å, where O had 4 Y at 2.26 Å and 3 F at 2.72 Å, and lies 1.1 Å off the site, and one O atom has moved 1.1 Å towards the defect's site.", "The defect's own relaxation in HSE06 gained 0.03 eV at +4, 0.03 eV at +3, 0.02 eV at +2, 0.01 eV at +1, 0.00 eV at 0, 0.00 eV at −1 and 0.00 eV at −2.", "At a charge of +2 the defect can capture an electron from the conduction-band bottom, which frees 3.32 eV. The atoms then move, by 11.5 amu^½ Å in mass-weighted distance, and give 1.42 eV to phonons, so the emission peaks at 1.91 eV. Of that relaxation, 0.48 eV is the correction for the cell's size, mostly for the ions' polarisation beyond it. The motion and its forces are only those within the cell. By the forces that set off that motion, the phonons' mean energy is 67 meV, and so the Huang–Rhys factor is 21. That makes the band 0.72 eV wide at half its height in the cold, and 0.78 eV at 300 K. The two states' parabolas cross 0.64 eV up, which is the classical barrier to capture without light. Any error in HSE06's gap passes into these energies. Stiff modes rule the phonons' mean energy, and far softer ones the atoms' motion, so that Huang–Rhys factor can't be trusted. In our one test, HSE06 put the emission of C in GaN 0.6 eV too low.", "No charge more positive than +4 was calculated, though it may reach one, so a level may be missing. Each charge's spin was chosen in PBEsol, at a k-point that splits degenerate levels, so a higher one may be the true one. Only the nearest neighbours are listed, so longer bonds may be left out.", "HSE06 often makes so wide a gap too narrow, by a few tenths of an eV or, in the widest, by over 2 eV, so levels may lie further from one edge or both than is given, and one just inside the true gap may be missed."]}, "run_times": {"this_property": ["Our DFT code, r²SCAN single point (6 atoms, 108 k-points): 3 s on 4 vCPUs (AMD EPYC).", "Our DFT code, HSE06 single point with band energies (6 atoms, 64 k-points, bands at 4 k-points): 24 s on 16 vCPUs (Intel Xeon).", "Our DFT code, r²SCAN single point with band energies (6 atoms, 256 k-points, bands at 4 k-points): 3 s on 4 vCPUs (AMD EPYC).", "Our DFT code, r²SCAN DFPT Γ-point phonons, permittivity and Born charges with their ground state (6 atoms, 108 k-points, 108-point k-mesh for the density and further k-points of its own for the field's response): 9 s on 4 vCPUs (AMD EPYC).", "pydefect, finite-size charge corrections, 46 runs: 1 to 3 s each on 4 vCPUs, summing to 98 s.", "Its runs, timed or not, include those on the perfect crystal, and the semilocal search for the defect's structures."]}}